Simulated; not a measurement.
{"formula": "Ni2B", "space_group": "P-1", "property": "Bader charges", "method": {"name": "r²SCAN, with Bader's analysis of the density", "program": "our DFT code", "known_error": "In our tests on over 100 crystals, our DFT code's and VASP's mean charges of an element differed by 0.01 e in the median, and by about 0.3 e at most, in perchlorates, where our DFT code's match a calculation with all the electrons."}, "notes": ["A Bader charge is not an oxidation state: in a salt it's usually smaller, and in an alloy it also counts how the atoms share the space.", "Our own script averages the atoms' charges, and gives any maximum of the density on a bond between two like atoms of a non-metal or metalloid to those atoms.", "Electrons between the atoms, as in an electride, count as an atom's unless the density has a maximum there."], "structure": {"cell": {"a": 3.892, "b": 3.91, "c": 3.918, "alpha": 103.25, "beta": 102.05, "gamma": 97.4}, "sites": [["Ni", "2i", 0.0539, 0.3051, 0.2222], ["Ni", "2i", 0.4485, 0.189, 0.7872], ["B", "2i", 0.408, 0.6603, 0.6448]], "relaxed_in": "r²SCAN", "starting_structure": "a calculated one from the Alexandria database"}, "values": {"mean_charges_e": {"Ni": 0.12, "B": -0.24}, "mean_basin_volumes_Å3": {"Ni": 10.5, "B": 6.9}}, "ground_state": {"method": "r²SCAN", "program": "our DFT code", "energy_above_hull_meV_per_atom": 93, "magnetic_order": "none"}, "notes_on_the_results": {"notes": ["The remaining notes are on the crystal's structure and ground state.", "The crystal lies 93 meV per atom above another structure of this formula, a measured one (COD 1511265) in space group I4/mcm."]}, "run_times": {"this_property": ["Our DFT code, r²SCAN single point with Bader charges (6 atoms, 1,638 k-points): 28 s on 16 vCPUs (Intel Xeon)."]}}